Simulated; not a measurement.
{"material": "amorphous C₅₈Si₂₆H₁₆ at 2.070 g/cm³", "family": "covalent amorphous films", "design": {"base": "C", "second": "Si", "second_percent": 26, "third": "H", "third_percent": 16, "fourth": null, "fourth_percent": 0, "packing": 79}, "nominal_atomic_percent": {"C": 58.0, "H": 16.0, "Si": 26.0}, "method": "One cell of this glass, which learned potentials quenched from the melt and DFT then relaxed. One cell's values scatter about the glass's. Springs hindered gas molecules from forming while it was hot, and where there is Si they also hinder any O from bonding to C or H. The density is an input. So fast a quench leaves far more dangling bonds than a real film has, and the composition may really crystallise or unmix. VASP then calculated the cells in r²SCAN+rVV10 at one k-point, without spin. A cell counts as relaxed if no force is over 0.15 eV/Å. A learned potential proposes how the ions follow a strain or a field, and directions in which it slides are pinned. That can leave one cell's modulus a fifth too high. The moduli are Voigt's averages, an upper bound. Neighbours are counted within 0.4 Å of the sum of their covalent radii but not across four-membered rings, and their means are over the atoms other than hydrogen. The mean bond length averages each kind of bond's median, and leaves out bonds to hydrogen. The formation energy is from the elements' crystals and molecules, whose runs had their own cutoff and k-meshes, with no correction. The electrons' responses are plain r²SCAN's. The spectrum is of independent electrons on a finer mesh, with the empty bands raised by HSE06's shift. The index is at 633 nm, from ε∞ in a finite field, with that spectrum's dispersion. A defect's absorption can pull a cell's index below √ε∞.", "check_against_measurements": {"summary": "Against measurements on deposited films, at their measured densities, this method's mean error, and its root-mean-square error in a change, were: Young's modulus 15% high and 31% (9 cases, and 4 with no value); index 31% high and 76% (10 cases, and 7 with no value); dielectric constant κ 4% low and 23% (13 cases, and 1 with no value). Over amorphous materials of all sorts, they were 1% high and 2% for 50 bond lengths, and 1% high and 13% for 53 coordination numbers. The index did no better than predicting no change. No formation energy or thermal conductivity was compared.", "properties": {"Young's modulus": {"bar": "missed, with an error in a change of 31%, against a bar of 22% and 143% for predicting no change", "least_change_taken_as_resolved": "37%"}, "dielectric constant κ": {"bar": "missed, with an error in a change of 23%, against a bar of 15% and 40% for predicting no change", "least_change_taken_as_resolved": "27%"}, "mean bond length": {"bar": "missed, with an error in a change of 2.7% among films, against a bar of 2% and 22% for predicting no change", "least_change_taken_as_resolved": "4%"}, "mean coordination number": {"bar": "missed, with an error in a change of 13% (15% among films), against a bar of 10% and 69% for predicting no change", "least_change_taken_as_resolved": "17%"}}, "failed": {"refractive index": "an error in a change of 76%, against a bar of 3.5% and 18% for predicting no change"}}, "atoms_in_the_cell": {"C": 65, "H": 18, "Si": 29}, "density_g_per_cm3": 2.07, "youngs_modulus_gpa": 160.902, "mean_coordination": 3.745, "mean_bond_length_angstrom": 1.784, "formation_energy_ev_per_atom": 0.38, "pressure_gpa": -2.891, "bulk_modulus_gpa": 86.593, "shear_modulus_gpa": 67.588, "hse06_gap_between_levels_at_gamma_ev": 0.274, "failures": ["It gave no response to a field. Its gap in r²SCAN is under 0.25 eV, which is too narrow for a finite field."], "structure_from_the_learned_potential": {"cubic_cell_side_angstrom": 10.898, "positions_angstrom": {"C": [[0.419, 2.78, 4.732], [3.948, 6.41, 4.039], [2.01, 9.795, 7.411], [4.273, 9.283, 4.069], [3.913, 1.093, 10.789], [1.548, 5.736, 6.854], [1.459, 8.485, 3.335], [1.009, 7.861, 5.843], [6.501, 7.045, 5.212], [9.004, 7.51, 4.471], [6.522, 6.778, 1.203], [9.132, 1.863, 5.95], [10.429, 1.639, 5.089], [3.584, 7.067, 1.378], [2.164, 8.716, 6.285], [10.225, 0.062, 3.261], [0.025, 4.012, 5.161], [4.456, 0.191, 6.49], [3.424, 2.821, 6.93], [3.458, 3.174, 1.808], [0.271, 6.479, 10.889], [4.182, 9.844, 0.902], [7.862, 5.347, 3.872], [1.284, 4.096, 10.55], [7.023, 10.491, 4.653], [7.432, 9.309, 5.513], [3.598, 8.02, 6.688], [3.831, 4.938, 4.442], [6.381, 5.779, 4.298], [1.689, 1.144, 3.327], [9.045, 6.155, 4.117], [4.653, 9.171, 10.444], [4.408, 1.563, 4.1], [1.992, 8.931, 10.486], [0.562, 0.42, 2.413], [4.52, 10.099, 9.258], [9.65, 1.343, 3.725], [7.141, 8.556, 3.127], [4.918, 3.761, 1.926], [1.673, 2.839, 9.905], [6.852, 10.091, 3.208], [0.097, 1.281, 1.245], [0.919, 6.487, 5.805], [8.718, 3.329, 5.717], [1.28, 5.408, 2.826], [1.457, 2.565, 3.809], [10.094, 2.316, 1.531], [5.373, 4.543, 4.794], [7.031, 2.204, 3.421], [4.337, 0.555, 9.408], [6.082, 7.637, 2.45], [4.576, 0.44, 1.182], [7.557, 8.077, 4.596], [10.42, 10.254, 4.646], [10.319, 4.458, 7.451], [2.539, 0.455, 0.066], [0.86, 4.821, 7.72], [9.562, 2.49, 2.809], [2.602, 10.008, 0.598], [1.81, 0.402, 4.725], [9.922, 4.078, 6.219], [0.16, 0.148, 9.063], [5.423, 6.405, 3.255], [0.38, 0.391, 5.421], [2.953, 6.4, 9.277]], "H": [[6.654, 7.305, 0.262], [0.118, 8.285, 8.7], [9.527, 10.401, 2.628], [9.832, 3.014, 0.74], [5.601, 3.3, 1.193], [6.683, 9.13, 6.289], [5.702, 8.87, 10.511], [7.778, 3.561, 6.235], [9.43, 10.315, 5.096], [4.208, 3.851, 10.145], [9.971, 0.098, 9.161], [5.966, 2.211, 7.911], [7.452, 6.256, 1.443], [9.636, 4.411, 8.296], [8.031, 8.458, 2.5], [6.865, 6.801, 6.217], [8.342, 9.481, 6.085], [9.172, 1.607, 7.011]], "Si": [[10.71, 8.451, 4.548], [3.458, 1.391, 2.508], [5.47, 3.061, 3.682], [2.473, 9.517, 4.552], [2.482, 3.986, 3.229], [0.474, 8.16, 0.367], [5.005, 5.711, 1.614], [1.322, 5.626, 9.549], [0.699, 5.096, 1.034], [3.87, 9.69, 7.56], [3.353, 7.664, 10.487], [4.647, 1.544, 7.766], [4.517, 8.599, 2.239], [1.075, 9.397, 8.94], [3.251, 1.438, 5.559], [0.051, 5.571, 4.318], [4.133, 4.499, 6.277], [0.948, 1.2, 10.47], [5.156, 10.839, 4.784], [4.636, 7.723, 5.157], [2.456, 6.89, 2.856], [3.223, 6.375, 7.523], [6.506, 0.642, 2.113], [8.322, 3.576, 3.739], [1.791, 2.901, 7.933], [1.231, 9.653, 1.923], [7.987, 1.138, 4.608], [0.943, 0.512, 7.331], [3.326, 2.902, 10.856]]}}, "structure_relaxed_by_dft": {"cubic_cell_side_angstrom": 10.898, "positions_angstrom": {"C": [[0.404, 2.778, 4.756], [3.96, 6.415, 4.043], [2.013, 9.84, 7.398], [4.268, 9.287, 4.069], [3.92, 1.087, 10.808], [1.541, 5.752, 6.856], [1.46, 8.467, 3.371], [1.051, 7.863, 5.849], [6.521, 7.043, 5.21], [9.023, 7.514, 4.472], [6.548, 6.774, 1.213], [9.106, 1.872, 5.957], [10.404, 1.64, 5.095], [3.573, 7.059, 1.383], [2.185, 8.716, 6.295], [10.221, 0.056, 3.264], [0.02, 4.004, 5.204], [4.501, 0.194, 6.495], [3.466, 2.828, 6.955], [3.437, 3.18, 1.812], [0.315, 6.504, 0.013], [4.167, 9.824, 0.916], [7.871, 5.352, 3.865], [1.143, 4.069, 10.541], [7.052, 10.487, 4.626], [7.441, 9.314, 5.515], [3.606, 8.032, 6.709], [3.827, 4.927, 4.443], [6.383, 5.783, 4.297], [1.678, 1.146, 3.327], [9.044, 6.151, 4.104], [4.622, 9.162, 10.455], [4.412, 1.586, 4.116], [1.948, 8.937, 10.461], [0.57, 0.391, 2.426], [4.497, 10.094, 9.278], [9.654, 1.352, 3.721], [7.132, 8.564, 3.136], [4.91, 3.762, 1.901], [1.662, 2.846, 9.921], [6.806, 10.078, 3.219], [0.122, 1.218, 1.223], [0.922, 6.485, 5.788], [8.712, 3.352, 5.711], [1.268, 5.402, 2.839], [1.405, 2.566, 3.78], [10.168, 2.31, 1.519], [5.397, 4.545, 4.796], [7.045, 2.223, 3.385], [4.337, 0.556, 9.426], [6.093, 7.638, 2.446], [4.558, 0.422, 1.204], [7.569, 8.086, 4.591], [10.414, 10.257, 4.649], [10.31, 4.46, 7.48], [2.544, 0.415, 0.046], [0.874, 4.791, 7.718], [9.639, 2.508, 2.787], [2.589, 9.982, 0.608], [1.8, 0.436, 4.75], [9.913, 4.063, 6.255], [0.149, 0.17, 9.026], [5.423, 6.395, 3.249], [0.362, 0.395, 5.421], [2.952, 6.372, 9.288]], "H": [[6.721, 7.294, 0.269], [0.095, 8.303, 8.596], [9.516, 10.387, 2.636], [9.904, 2.999, 0.717], [5.569, 3.283, 1.153], [6.659, 9.138, 6.268], [5.667, 8.823, 10.496], [7.749, 3.596, 6.18], [9.421, 10.301, 5.099], [4.197, 3.858, 10.138], [9.958, 0.131, 9.137], [6.012, 2.197, 7.984], [7.454, 6.222, 1.493], [9.638, 4.47, 8.338], [8.034, 8.522, 2.505], [6.874, 6.803, 6.224], [8.336, 9.482, 6.122], [9.154, 1.631, 7.025]], "Si": [[10.712, 8.45, 4.558], [3.465, 1.394, 2.528], [5.482, 3.075, 3.66], [2.48, 9.523, 4.565], [2.494, 3.996, 3.243], [0.391, 8.199, 0.352], [5.013, 5.707, 1.608], [1.319, 5.611, 9.554], [0.711, 5.106, 1.048], [3.874, 9.705, 7.561], [3.317, 7.656, 10.501], [4.684, 1.546, 7.79], [4.518, 8.58, 2.248], [1.056, 9.405, 8.915], [3.28, 1.436, 5.601], [0.027, 5.566, 4.317], [4.169, 4.506, 6.271], [0.943, 1.165, 10.436], [5.164, 10.846, 4.762], [4.641, 7.724, 5.172], [2.462, 6.885, 2.864], [3.231, 6.371, 7.524], [6.579, 0.612, 1.987], [8.342, 3.582, 3.693], [1.806, 2.945, 7.935], [1.193, 9.605, 1.942], [7.983, 1.166, 4.584], [0.924, 0.54, 7.297], [3.325, 2.895, 10.864]]}}, "run_times": ["melt and quenches on learned NEPs in LAMMPS, and an anneal on PET-MAD-S 1.6, 6 runs (112 to 114 atoms): 3,100 to 5,291 s each on 4 vCPUs (AMD EPYC, Intel Xeon).", "r²SCAN+rVV10 relaxation in VASP, 4 runs (112 to 114 atoms): 335 to 1,965 s each on 16 vCPUs (AMD EPYC, Intel Xeon).", "r²SCAN response to a field in VASP, with no result: 54 s on 16 vCPUs (Intel Xeon).", "r²SCAN+rVV10 elastic constants in VASP, 4 runs (112 to 114 atoms): 547 to 832 s each on 16 vCPUs (AMD EPYC, Intel Xeon).", "HSE06 levels in VASP, 2 runs (112 to 114 atoms): 45 to 98 s each on 16 vCPUs (AMD EPYC, Intel Xeon).", "r²SCAN optical spectrum in VASP, 2 runs (112 to 114 atoms): 375 to 956 s each on 16 vCPUs (AMD EPYC, Intel Xeon).", "r²SCAN response to a field in VASP (114 atoms): 1,527 s on 16 vCPUs (Intel Xeon).", "r²SCAN+rVV10 force constants in VASP (114 atoms): 697 s on 16 vCPUs (AMD EPYC)."]}